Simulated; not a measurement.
{"title": "Li dissolved in RhSi", "series": ["Guests in RhSi, between the sites", "Guests in RhSi, on the Rh site", "Guests in RhSi, on the Si site", "Li in silicides, between the sites", "Li in silicides, on a metal's site", "Li in silicides, on a non-metal's site"], "method": "Plane-wave PAW DFT in our DFT code, in a neutral periodic cell of the ideal crystal, of fixed size, at 0 K, with no zero-point energy or spin–orbit coupling. The learned potential PET-OMat-S 1.0 proposed starting structures, and gives none of the values. r²SCAN relaxed them with quicker settings: a 2×2×2 k-mesh, a smearing of 0.2 eV, coarser grids, larger cores for a host's late metals, and plane waves that fade out around 390 eV. r²SCAN's energies are single points at those structures, on a 6×6×5 mesh (interpolated from a coarser one) with that cutoff at 450 eV and a search for lower electronic and magnetic states, and are extrapolated from a smearing of 0.1 eV to none. PBEsol, RPBE and optB86b-vdW gave single points on the coarse mesh, with spin only where r²SCAN has moments and with those structures stretched to each one's own lattice, and take r²SCAN's correction for the mesh.", "definitions": "A solution energy is that of putting one guest atom in the crystal, and is positive where that costs energy. The guest comes from body-centred cubic Li. A removed host atom goes to a reservoir at either of two limits. Each is where the host meets that pure element (face-centred cubic Rh; diamond-cubic Si) or, if that comes first, where the other element's vacancies cost nothing. Each method has its own limits, which are named as in r²SCAN. These are outer bounds, which ignore antisites, the host's other compounds and any that the guest would form. A relaxation volume is by how much the defect would swell the crystal at a fixed shape (which the bulk modulus also assumes), from the cell's pressure. The strain energy is roughly what that swelling would take off the solution energy, and hasn't been taken off. A route's highest saddle includes the making of any vacancy, and so is its activation energy in equilibrium, along its easiest direction. Routes and sites that aren't listed aren't compared, and may be lower.", "known_errors": "These solution energies haven't been checked against measurements. Interstitials' barriers in compounds haven't been checked against measurements. In compounds, activation energies were on average 51% off the measured ones, and 9 of 10 were too high. That misses our mark for the values. In tests, a final mesh 1.6 times as dense moved 9 solution energies by 0.03 eV on average (0.9% of their size, and 0.06 eV at most). Cells of twice the size moved 15 solution energies by 0.05 eV on average (1.4% of their size, and 0.19 eV at most). VASP in our DFT code's place moved 9 solution energies by 0.01 eV on average (0.3% of their size, and 0.03 eV at most).", "host": {"name": "RhSi", "structure": "MnP type", "space_group": "Pnma (62)", "r²SCAN lattice constants, Å": [5.545, 3.092, 6.376], "r²SCAN bulk modulus, GPa": 218, "supercell": "96 sites, at least 11.26 Å from their images", "formation energy, eV per atom": {"r²SCAN": -0.85, "PBEsol": -0.88, "RPBE": -0.79, "optB86b-vdW": -0.78}, "r²SCAN mean Bader charges, e": {"Rh": -0.81, "Si": 0.81}, "r²SCAN chemical potentials, in eV from the pure elements'": {"Rh-rich": {"Rh": 0.0, "Si": -1.69}, "Si-rich": {"Rh": -1.69, "Si": 0.0}}}, "sites": {"on the Rh site": {"solution energy, eV": {"against pure Rh": {"r²SCAN": 1.68, "PBEsol": 1.65, "RPBE": 1.55, "optB86b-vdW": 1.49}, "Rh-rich": {"r²SCAN": 1.68, "PBEsol": 1.65, "RPBE": 1.55, "optB86b-vdW": 1.49}, "Si-rich": {"r²SCAN": -0.01, "PBEsol": -0.12, "RPBE": -0.03, "optB86b-vdW": -0.08}}, "agreement": "r²SCAN, PBEsol, RPBE and optB86b-vdW put its value against pure Rh from 1.49 to 1.68 eV, a spread of 11% of r²SCAN's value.", "in r²SCAN": {"guest's nearest atoms' distances, Å": {"Si": [2.43, 2.5, 2.5, 2.55, 2.55, 2.65], "Rh": [2.76, 2.82, 2.83, 2.83, 3.1, 3.1]}, "guest's Bader charge, e": 0.83, "guest's Bader volume, Å³": 2.9, "guest's moment, μB": 0.0, "relaxation volume, Å³": 0.6, "those distances in the perfect crystal, Å": {"Si": [2.41, 2.41, 2.42, 2.47, 2.51, 2.51], "Rh": [2.84, 2.84, 3.01, 3.01, 3.09, 3.09]}, "guest's distance from the site, Å": 0.15, "largest move of a host atom, Å": 0.09, "strain energy of the fixed cell, eV": 0.0, "atoms around the guest (x y z from it, Å)": "Si -1.85 0.00 -1.57; Si 1.75 1.60 -0.79; Si 1.75 -1.61 -0.79; Si -1.08 -1.56 1.70; Si -1.08 1.56 1.70; Si 1.00 0.00 2.46; Rh 2.66 0.00 0.73; Rh -2.72 0.00 0.76; Rh -0.06 1.53 -2.38; Rh -0.06 -1.53 -2.38; Rh -0.03 3.10 0.17; Rh -0.03 -3.10 0.17"}}, "on the Si site": {"solution energy, eV": {"against pure Si": {"r²SCAN": 1.65, "PBEsol": 1.78, "RPBE": 1.51, "optB86b-vdW": 1.58}, "Rh-rich": {"r²SCAN": -0.04, "PBEsol": 0.01, "RPBE": -0.07, "optB86b-vdW": 0.01}, "Si-rich": {"r²SCAN": 1.65, "PBEsol": 1.78, "RPBE": 1.51, "optB86b-vdW": 1.58}}, "agreement": "r²SCAN, PBEsol, RPBE and optB86b-vdW put its value against pure Si from 1.51 to 1.78 eV, a spread of 16% of r²SCAN's value.", "in r²SCAN": {"guest's nearest atoms' distances, Å": {"Rh": [2.46, 2.52, 2.52, 2.55, 2.58, 2.58], "Si": [2.63, 2.63, 3.0, 3.0]}, "guest's Bader charge, e": 0.84, "guest's Bader volume, Å³": 2.9, "guest's moment, μB": 0.0, "relaxation volume, Å³": -0.5, "those distances in the perfect crystal, Å": {"Rh": [2.41, 2.41, 2.42, 2.47, 2.51, 2.51], "Si": [2.66, 2.66, 3.09, 3.09]}, "guest's distance from the site, Å": 0.06, "largest move of a host atom, Å": 0.11, "strain energy of the fixed cell, eV": 0.0, "atoms around the guest (x y z from it, Å)": "Rh 1.78 0.00 -1.69; Rh -1.13 1.56 1.63; Rh -1.13 -1.56 1.63; Rh -1.09 0.00 -2.31; Rh 1.71 -1.65 1.01; Rh 1.71 1.65 1.01; Si -2.08 1.47 -0.65; Si -2.08 -1.47 -0.65; Si -0.05 -3.00 0.04; Si -0.05 3.00 0.04"}}, "added, as an interstitial": {"solution energy, eV": {"r²SCAN": 0.95, "PBEsol": 1.02, "RPBE": 0.96, "optB86b-vdW": 0.89}, "agreement": "r²SCAN, PBEsol, RPBE and optB86b-vdW put it from 0.89 to 1.02 eV, a spread of 14% of r²SCAN's value.", "in r²SCAN": {"form": "The guest lies off the sites, 1.89 Å from the nearest.", "guest's nearest atoms' distances, Å": {"Si": [2.14, 2.14, 2.26, 2.35], "Rh": [2.33, 2.33, 2.37, 2.37, 2.48]}, "guest's Bader charge, e": 0.79, "guest's Bader volume, Å³": 2.2, "guest's moment, μB": 0.0, "relaxation volume, Å³": 7.9, "atoms around the guest (x y z from it, Å)": "Si 0.27 1.76 -1.18; Si 0.27 -1.76 -1.18; Si -0.54 0.00 2.19; Rh -1.52 1.66 0.60; Rh -1.52 -1.66 0.60; Si 2.33 0.00 -0.31; Rh 1.26 1.62 1.18; Rh 1.26 -1.62 1.18; Rh -1.50 0.00 -1.98; Rh 1.25 0.00 -2.54; Si -3.24 0.00 -0.31", "strain energy of the fixed cell, eV": 0.03}}}, "compared": {"Rh-rich": {"lowest of these sites": {"r²SCAN": "Si site", "PBEsol": "Si site", "RPBE": "Si site", "optB86b-vdW": "Si site"}, "each route's highest saddle over the guest on its lowest site, eV": {"as an interstitial": {"r²SCAN": 2.26, "PBEsol": 2.33, "RPBE": 2.18, "optB86b-vdW": 2.16}, "by Si vacancies": {"r²SCAN": 1.92, "PBEsol": 2.1, "RPBE": 1.72, "optB86b-vdW": 2.02}}, "lowest of these routes": {"r²SCAN": "by Si vacancies", "PBEsol": "by Si vacancies", "RPBE": "by Si vacancies", "optB86b-vdW": "by Si vacancies"}}, "Si-rich": {"lowest of these sites": {"r²SCAN": "Rh site", "PBEsol": "Rh site", "RPBE": "Rh site", "optB86b-vdW": "Rh site"}, "each route's highest saddle over the guest on its lowest site, eV": {"as an interstitial": {"r²SCAN": 2.22, "PBEsol": 2.46, "RPBE": 2.14, "optB86b-vdW": 2.25}, "by Si vacancies": {"r²SCAN": 5.26, "PBEsol": 5.77, "RPBE": 4.84, "optB86b-vdW": 5.24}}, "lowest of these routes": {"r²SCAN": "as an interstitial", "PBEsol": "as an interstitial", "RPBE": "as an interstitial", "optB86b-vdW": "as an interstitial"}}}, "run_times": ["r²SCAN relaxation of the perfect supercell, in our DFT code (96 atoms): 36 s on 16 vCPUs (AMD EPYC).", "r²SCAN single points at the full cutoff, on the fine mesh with a search for lower electronic states, and on the coarse mesh, in our DFT code, 7 runs (96 to 97 atoms): 26 to 74 s each on one H100.", "single points in PBEsol, RPBE, optB86b-vdW, in our DFT code, 4 runs (96 to 97 atoms): 8 to 41 s each on one H100.", "relaxations of a reference crystal or molecule in each functional, in our DFT code, 8 runs (1 to 8 atoms): 6 to 69 s each on 8 vCPUs (AMD EPYC, Intel Xeon).", "a search for single sites' forms with the learned potential PET-OMat-S 1.0, which only proposes structures, 2 runs (96 atoms): 35 to 37 s each on 4 vCPUs (Intel Xeon).", "r²SCAN relaxations of one site, in our DFT code, 2 runs (96 atoms): 47 to 54 s each on 8 vCPUs (Intel Xeon 6975P-C).", "a search for forms and paths with the learned potential PET-OMat-S 1.0, which only proposes structures (97 atoms): 903 s on 8 vCPUs (AMD EPYC).", "a stretch of the search for the lowest path, which is many r²SCAN relaxations and elastic bands, in our DFT code (97 atoms): 99 s on one H100."]}